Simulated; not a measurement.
{"formula": "LiYF4", "space_group": "I4_1/a", "property": "the optical frequencies, with the atoms that move in each", "method": {"name": "lattice dynamics at Γ, starting from the crystal as relaxed in B3LYP", "program": "our DFT code", "run_in": "B3LYP", "as_run": ["Our DFT code calculated the vibrations at Γ by perturbation theory in B3LYP, for the relaxed crystal. The force constants come from a coarser k-mesh than usual, and are corrected by the change that r²SCAN shows between the two."], "in_general": "The harmonic frequencies at the zone centre of the primitive cell are calculated in the ground state's own method and magnetic order, for a metal or an insulator. They leave out the longitudinal shift, anharmonicity and the rest of the zone, so they can't show that a crystal is stable. Against 15 or more crystals' measurements, r²SCAN's and HSE06's highest frequency was typically 2 or 3% off, more if soft. Our DFT code gives the force constants, or VASP the forces on displaced atoms, from which our own scripts take them. The scripts impose the crystal's symmetry and the acoustic sum rule, and find the modes."}, "notes": ["Our DFT code calculated the vibrations at Γ by perturbation theory in B3LYP, for the relaxed crystal. The force constants come from a coarser k-mesh than usual, and are corrected by the change that r²SCAN shows between the two."], "structure": {"origin_choice": 2, "cell": {"a": 5.201, "c": 10.817}, "sites": [["Li", "4a", 0, 0.25, 0.125], ["Y", "4b", 0, 0.25, 0.625], ["F", "16f", 0.1632, 0.0319, 0.7948]], "relaxed_in": "B3LYP", "starting_structure": "a measured one from the Crystallography Open Database"}, "values": {"lowest_optical_vibration_at_Γ_in_cm⁻¹": 150, "highest_vibration_at_Γ_without_the_longitudinal_shift_in_cm⁻¹": 442}, "notes_on_the_results": {"notes": ["Optical vibrations at Γ in cm⁻¹, each with the element that has the largest share of its kinetic energy: 150 (×2, 88% F), 154 (×2, 64% F), 155 (100% F), 179 (55% F), 194 (×2, 57% Y), 209 (84% F), 237 (100% F), 243 (46% F), 244 (52% Y), 250 (100% F), 281 (×2, 81% F), 311 (×2, 97% F), 314 (73% F), 316 (×2, 79% F), 339 (66% Li), 350 (100% F), 361 (92% F), 366 (×2, 67% F), 366 (92% F), 419 (×2, 91% Li), 421 (100% F), 423 (61% Li), 439 (100% F), 442 (×2, 66% Li). In a polar crystal these are the transverse frequencies.", "Each element's frequency in cm⁻¹, if one of its atoms moved in every primitive cell, all in step, with the other atoms held, as a root mean square over sites and directions: Li 385, Y 207 and F 294. The root mean square of all the frequencies at Γ, with the three acoustic ones as zero, is 299 cm⁻¹."]}, "run_times": {"this_calculation": ["Our DFT code, B3LYP DFPT Γ-point phonons with their ground state (12 atoms, 32 k-points): 4.9 min on 16 vCPUs (Intel Xeon).", "Our DFT code, r²SCAN DFPT Γ-point phonons with their ground state, 2 runs (12 atoms): 46 s (32 k-points) and 74 s (75 k-points) on 16 vCPUs.", "Together these used 1.8 vCPU-hours."]}}